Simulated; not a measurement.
{"formula": "NbSeBr3", "space_group": "P2/c", "property": "spin–orbit splittings at the band edges", "method": {"name": "r²SCAN with spin–orbit coupling", "program": "dft", "known_error": "In our tests on 11 semiconductors with no atom heavier than tellurium, r²SCAN's split-off energies were typically 5% under the measured ones (in Carrier and Wei, arXiv:cond-mat/0403409), while its gaps are usually too narrow, and its spin splittings have had only one test against measurement (Sakano et al., arXiv:1205.3005)."}, "notes": ["The bands, and so the gap, were made self-consistent with spin–orbit coupling, with no atom moved.", "The crystal has an inversion, which with time reversal keeps every level twofold, so no band's spins are split.", "Coordinates of k are in the reciprocal axes of the conventional cell."], "caution": "The crystal's structure or ground state is in some doubt; see the notes after the results.", "values": {"r²SCAN_gap_without_the_coupling_eV": 0.97, "r²SCAN_gap_with_the_coupling_eV": 0.97, "valence_top_at": "zone-boundary point k = (0, 0.5, 0)", "conduction_bottom_at": "zone-boundary point k = (0.5, 0.5, 0)", "valence_spin_splitting_meV": 0, "valence_spin_splitting_coefficient_α_eV_Å": 0, "conduction_spin_splitting_meV": 0, "conduction_spin_splitting_coefficient_α_eV_Å": 0}, "structure": {"cell": {"a": 6.604, "b": 6.921, "c": 12.538, "beta": 99.07}, "sites": [["Nb", "4g", 0.0709, 0.142, 0.15], ["Se", "4g", 0.1637, 0.4143, 0.2996], ["Br", "4g", 0.1566, 0.1877, 0.5439], ["Br", "4g", 0.2556, 0.0639, 0.8074], ["Br", "4g", 0.3648, 0.2962, 0.0736]], "relaxed_in": "r²SCAN+rVV10", "starting_structure": "a calculated one from the Materials Project"}, "ground_state": {"method": "r²SCAN+rVV10", "program": "dft", "energy_above_hull_meV_per_atom": 0, "magnetic_order": "none"}, "notes_on_the_results": {"notes": ["Without the coupling, neither edge is a threefold level that lies clear of the other bands, so no split-off energy is given.", "The remaining notes are on the crystal's structure and ground state.", "At its size, the gap in r²SCAN+rVV10 is typically 20 to 40% too narrow, by our tests, and can be under half the real one."]}, "run_times": {"this_property": ["r²SCAN single point, 2 runs (20 atoms): 13 s (24 k-points) and 33 s (72 k-points) on 4 vCPUs.", "r²SCAN single point with band energies, 3 runs (20 atoms, 24 k-points): from 16 s (bands at 20 k-points) to 37 s (bands at 56 k-points) on 4 vCPUs, summing to 74 s.", "r²SCAN+SOC single point with band energies (20 atoms, 24 k-points, with a search for the band edges over many further k-points): 30 s on 16 vCPUs (AMD EPYC).", "Together these used 16 vCPU-minutes."]}}